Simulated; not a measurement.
{"material": "amorphous Al₇₀Hf₂₃Nb₇ oxide", "nominal_atomic_percent": {"Al": 26.07, "Hf": 8.57, "Nb": 2.61, "O": 62.76}, "how_its_cells_were_made": "The learned potential PET-MAD-S 1.6 cooled 6 melts of about 99 atoms (starting temperature 3200 to 4400 K) at 71 to 96 K/ps, with its pressure corrected to DFT's, to 45% of their starting temperature, and then to 300 K in a few ps. VASP, in r²SCAN+rVV10 without spin, then relaxed each glass's atoms and volume at 0 K. Springs kept the hot anions from pairing. So fast a quench leaves more disorder than a real glass has, and the composition may really crystallise or unmix.", "cell": "Number 3 of 6. One cell's values scatter about the glass's.", "atoms_in_the_cell": {"Al": 25, "Hf": 8, "Nb": 3, "O": 61}, "structure": {"method": "A learned potential's quench, last relaxed in r²SCAN+rVV10 by our DFT code.", "cubic_cell_side_angstrom": 10.281, "positions_angstrom": {"Al": [[6.24, 8.15, 8.21], [0.6, 8.48, 5.41], [5.93, 9.69, 0.67], [3.31, 7.3, 6.88], [5.99, 2.31, 4.21], [2.94, 2.67, 8.8], [2.17, 0.06, 8.12], [0.54, 4.62, 1.55], [3.1, 6.85, 4.28], [9.93, 7.23, 2.52], [1.79, 3.69, 6.19], [8.22, 7.7, 10.27], [6.88, 7.53, 2.33], [5.09, 1.98, 0.82], [1.99, 1.66, 0.91], [3.65, 8.18, 9.23], [4.45, 0.27, 6.57], [10.1, 1.13, 9.86], [0.54, 0.24, 2.75], [4.01, 6.95, 1.75], [6.54, 4.42, 1.94], [8.7, 3.87, 9.68], [8.02, 3.97, 6.64], [9.76, 6.05, 5.48], [8.88, 2.97, 3.64]], "Hf": [[6.37, 6.18, 5.12], [7.3, 1.06, 8.39], [6.98, 9.45, 5.31], [0.57, 5.52, 8.26], [3.93, 9.85, 3.12], [1.1, 8.16, 0.27], [9.48, 8.9, 7.83], [5.7, 5.37, 9.3]], "Nb": [[3.31, 3.65, 3.02], [10.02, 1.03, 5.64], [5.05, 3.55, 6.71]], "O": [[5.07, 5.96, 0.71], [10.12, 7.22, 4.23], [9.08, 0.8, 7.42], [8.22, 5.31, 5.41], [9.97, 7.21, 6.81], [3.38, 1.3, 7.65], [6.73, 7.72, 6.54], [7.09, 7.95, 4.03], [9.73, 1.4, 3.67], [5.79, 4.04, 4.89], [6.09, 10.15, 7.17], [7.41, 8.88, 1.09], [3.44, 4.3, 6.3], [2.4, 9.43, 9.62], [6.96, 2.72, 7.42], [5.12, 0.5, 1.81], [1.81, 3.89, 8.12], [6.23, 1.11, 10.07], [8.92, 4.54, 8.05], [6.99, 0.87, 4.4], [2.06, 7.44, 5.55], [8.88, 2.8, 5.48], [10.16, 9.69, 9.59], [4.25, 2.11, 3.55], [1.98, 3.44, 1.62], [3.0, 8.06, 3.03], [3.51, 9.08, 7.36], [2.09, 3.69, 4.34], [5.21, 8.93, 9.56], [2.98, 7.38, 0.42], [10.27, 4.49, 10.17], [8.46, 6.84, 1.63], [0.27, 1.29, 1.25], [9.76, 4.23, 2.85], [4.65, 9.73, 4.96], [1.17, 2.01, 6.16], [8.7, 2.11, 9.62], [2.07, 6.92, 8.25], [0.92, 9.7, 6.97], [7.23, 3.09, 2.98], [7.08, 6.84, 9.23], [4.4, 6.72, 5.46], [2.33, 0.53, 2.3], [6.41, 5.86, 2.98], [4.55, 3.69, 8.67], [5.04, 1.88, 5.86], [5.03, 3.53, 1.64], [7.21, 4.36, 0.22], [0.87, 6.37, 1.61], [5.2, 8.31, 2.06], [0.21, 8.87, 1.97], [3.53, 5.62, 3.03], [1.42, 1.55, 9.25], [0.6, 4.96, 6.22], [9.03, 9.35, 5.7], [7.74, 9.15, 8.77], [4.63, 6.95, 8.22], [9.83, 7.28, 9.45], [6.3, 5.05, 7.09], [0.9, 9.96, 4.45], [3.51, 1.99, 0.09]]}}, "density": {"method": "The volume that VASP's r²SCAN+rVV10 gave after the learned potential's quench.", "known_error": "It was 4% from the measured density (root mean square) in 45 oxide glasses and dense films.", "g_per_cm3": 5.13}, "thermal_conductivity": {"method": "Calculated by the harmonic theory of Allen and Feldman, in r²SCAN+rVV10 without spin, by our plane-wave PAW DFT code. That relaxed the cell's atoms again at its volume, to 0.003 eV/Å, and found its force constants by perturbation theory, at 500 eV and Γ. They were interpolated to 4×4×4 wavevectors, with the long-ranged forces of the Born charges. A mode's diffusivity sums its couplings to the others by the heat flux, and we gave that sum's delta function a Gaussian's standard deviation of 1.4 meV, which is four spacings of the lower half of the modes. The modes have Bose–Einstein statistics, and the structure is frozen at every temperature. Anharmonicity, the long free paths of sound waves, any electrons' heat and a film's interfaces are left out.", "known_error": "It usually reads low, and it failed its check on films. For about 55 bulk oxide glasses at room temperature, it gave a median 0.8 of the measured value, and 0.65 to 1.1 for eight in ten. About a quarter of those were measured as diffusivities, which we multiplied by our own heat capacities. For 19 oxide and nitride films the median was 0.8 too, but that range was 0.5 to 1.6, and it predicted the changes between one laboratory's films no better than assuming none. In–Zn and In–Ga–Zn oxides read 0.45 to 0.75, and no oxide of Hf or Zr could be checked. Other temperatures are nearly unchecked, and the cold values can be much lower still, as Si₃N₄'s was at 100 K.", "at_300_k_w_per_m_k": 1.09, "along_x_y_and_z_at_300_k_w_per_m_k": [1.01, 1.05, 1.22], "by_temperature_w_per_m_k": {"100 K": 0.433, "150 K": 0.666, "200 K": 0.852, "250 K": 0.991, "300 K": 1.09, "400 K": 1.23, "500 K": 1.31, "600 K": 1.35}}, "dielectric_response": {"method": "Perturbation theory in r²SCAN+rVV10 by our DFT code, on a shifted 2×2×2 mesh, with the ions' part from the harmonic modes at Γ. One soft mode can dominate that part in a cell.", "known_error": "These weren't themselves checked against measurements. In 356 oxide cells both constants were a median 2% above those of a method in VASP, whose static constant erred by about 25% against measured oxides. That one was 1.6 to 1.8 times too high for five of nine films with much La or Zr, and only 0.4 to 0.6 of the four highest measured constants, those of Nb₂O₅, SrTa₂O₆, LaLuO₃ and a bismuth borate.", "electronic_dielectric_constant": 3.43, "static_dielectric_constant": 12.5, "mean_born_charges_e": {"Al": 2.96, "Hf": 4.62, "Nb": 4.98, "O": -2.06}}, "run_times": ["r²SCAN+rVV10 relaxation, perturbation theory with a field and Allen–Feldman sums in our DFT code (97 atoms): 490 s on 16 vCPUs (AMD EPYC)."]}